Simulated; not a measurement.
{"formula": "CrRhSnO6", "space_group": "P4_2nm", "property": "surface energy and work function", "of": {"face": "(0 0 1)", "terminations": ["half a plane of SnO2, with RhO2 at 1.62 Å beneath it as cut", "half a plane of SnO2, with CrO2 at 1.54 Å beneath it as cut"]}, "method": {"name": "r²SCAN on a slab", "program": "dft", "known_error": "In our r²SCAN tests on four faces of Fe and Ni, work functions were 0.25 to 1.0 eV too low, and Fe's mean surface energy matched measurement; other magnets' are untested."}, "notes": ["The slab was started in the crystal's magnetic order, and no other was tried at the face.", "The surface stress is rough: in our test on one face of a metal, it went from 0.8 to 1.9 N/m with the mesh and the thickness.", "The moments are sizes, for each element's outermost atoms, however deep those lie. Each is within a sphere whose radius is about 0.4 of its atom's shortest bond, so a change in that bond at the face changes the value by that alone.", "The cut leaves half of one plane on each side, and a face that ends in a whole plane can have very different values.", "The cut breaks 9.6 Sn–O (2.05 to 2.06 Å), 4.8 Cr–O (1.92 Å) and 4.8 Rh–O (1.99 Å) bonds per nm², for the two new faces together.", "The slab's two sides differ, so its energy and stress are their means, and any pair of numbers is in the order of the terminations.", "The slab's atoms weren't shaken in DFT, so any distortion that orders the orbitals at the face may have been missed. In our tests with a U on six faces whose ions have a choice of orbitals, shaking lowered two surface energies, by 12 and 23%.", "The slab is bare and stoichiometric. A learned potential (PET-OMat) chose its cut and starting positions, from which r²SCAN relaxed it, with its middle held. A reconstruction may have been missed, and no other thickness was tried.", "The values leave out spin–orbit coupling.", "The remaining notes are on the crystal's structure and ground state.", "Without a U, r²SCAN can turn an insulating oxide or halide with moments into a metal.", "The magnetic orders were compared without spin–orbit coupling, which is strong on Rh, and can change which is lowest.", "r²SCAN can give a metal moments that are too large, or that the real one lacks, and can choose the wrong order."], "caution": "Some of these results are doubtful; see the notes after them.", "values": {"mean_surface_energy_J_per_m2": 2.07, "work_function_eV": [5.35, 5.2], "mean_tensile_surface_stress_averaged_over_directions_N_per_m": 1.3, "outer_atoms_move_out_from_slab_middle_A": [{"O": 0.04, "Sn": -0.15}, {"O": -0.01, "Sn": -0.23}], "moment_within_spheres_of_topmost_atoms_μB": [{"Rh": 0.37, "Cr": {"least": 1.36, "greatest": 1.9}}, {"Rh": 0.39, "Cr": 1.47}], "their_moment_within_spheres_in_the_crystal_μB": [{"Rh": 0.52, "Cr": 1.86}, {"Rh": 0.52, "Cr": 1.86}]}, "structure": {"cell": {"a": 4.555, "c": 9.258}, "sites": [["Cr", "2a", 0, 0, 0], ["Rh", "2a", 0, 0, 0.3353], ["Sn", "2a", 0, 0, 0.668], ["O", "4c", 0.1849, 0.1849, 0.1631], ["O", "4c", 0.2035, 0.2035, 0.497], ["O", "4c", 0.1968, 0.1968, 0.8422]], "relaxed_in": "r²SCAN", "starting_structure": "a calculated one from the Alexandria database", "slab": {"atoms": 72, "thickness_A": 18.5, "surface_cell": {"a": 4.55, "b": 9.11, "gamma": 90.0}}}, "ground_state": {"method": "r²SCAN", "program": "dft", "energy_above_hull_meV_per_atom": 71, "magnetic_order": "ferrimagnetic"}, "notes_on_the_results": {"notes": ["In r²SCAN+U (U = 1 eV on Cr) the crystal is a metal. Here it's relaxed and cut without the U, which our slabs keep only for closed shells, or for magnets with a clear gap. The slab's d or f electrons may still have settled in other orbitals than the crystal's, which isn't checked directly.", "Another cut of this face gives 1.95 J/m², as the mean of its two sides.", "Another cut of this face gives 2.0 J/m², as the mean of its two sides."]}, "run_times": {"this_property": ["The learned potential PET-OMat, first guess at the structure, which DFT may not use (18 atoms): 10 s on 4 vCPUs (AMD EPYC).", "The learned potential PET-OMat, screening and relaxations of candidate slabs, 4 runs: from 76 s (at most 96 atoms, 1 face) to 4.4 min (at most 155 atoms, 3 faces) on 16 vCPUs (AMD EPYC), summing to 11 min.", "r²SCAN relaxation in a fixed cell, 5 runs (spin-polarised, cell with vacuum): from 2.6 min (36 atoms, 64 k-points, 10 steps) to 10 min (72 atoms, 32 k-points, 10 steps) on 16 vCPUs (Intel Xeon), summing to 28 min.", "r²SCAN single point, 9 runs (spin-polarised): from 42 s (18 atoms, 1,008 k-points) to 8.6 min (72 atoms, 72 k-points, cell with vacuum) on 16 vCPUs (Intel Xeon), summing to 34 min.", "Together these used 19 vCPU-hours.", "These runs were for 5 cuts of its faces together."]}}